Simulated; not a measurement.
{"formula": "Gd2MgCrO6", "space_group": "P-1", "property": "Mössbauer parameters", "of": {"nucleus": "155Gd"}, "method": {"name": "r²SCAN", "program": "dft", "known_error": "In our tests its isomer shifts missed 17 measured ones by 0.02 mm/s on average, of a range of 0.7."}, "notes": ["The parameters are for atoms at rest. Velocities are for the γ ray of 86.5 keV. They are calculated without the U, on the structure and in the magnetic order that r²SCAN+U gave. The coupling is eQVzz, for the ground level's tabulated quadrupole moment Q of +1270 mb (Stone, IAEA, INDC(NDS)-0833, 2021).", "The isomer shift is against a source in SmPd₃, from the density at the nucleus by a straight line that is fitted to the measured shifts of 17 sites. Thirteen of those sites are in closely related silicides, and none is in an oxide. In our tests on three metals, Vzz was 0.4 to 1.6 times the measured one.", "Spin–orbit coupling is left out, which can move the gradients at and beside Gd. In our tests it moved some heavy elements' by next to nothing, and Bi's in Bi₂Se₃ by over half.", "The gradients are those of the magnetic state, whose order, uneven filling of the orbitals or slight distortion can give a site a gradient or an asymmetry that the structure's symmetry forbids.", "The remaining notes are on the crystal's structure and ground state.", "In our tests on oxides, the gap in r²SCAN with a U missed measured ones by 0.5 eV on average, and was about as often too wide as too narrow.", "r²SCAN+U can choose the wrong magnetic order, or give one to a crystal that really has none."], "caution": "The crystal's structure or ground state is in some doubt; see the notes after the results.", "values": {"sites": {"Gd": {"isomer_shift_mm_per_s": 0.56, "quadrupole_coupling_mm_per_s": -7.15, "Vzz_1e21_V_per_m2": -16.3, "asymmetry": 0.51, "Vzz_axis": "towards a neighbouring O"}}}, "structure": {"cell": {"a": 5.345, "b": 5.385, "c": 5.399, "alpha": 119.4, "beta": 90.47, "gamma": 119.25}, "sites": [["Gd", "2i", 0.232, 0.4834, 0.7299], ["Mg", "1a", 0, 0, 0], ["Cr", "1f", 0.5, 0, 0.5], ["O", "2i", 0.198, 0.0002, 0.3187], ["O", "2i", 0.2023, 0.5088, 0.3125], ["O", "2i", 0.3638, 0.094, 0.8387]], "relaxed_in": "r²SCAN+U (U = 1 eV on Cr)", "starting_structure": "a calculated one from the Alexandria database"}, "ground_state": {"method": "r²SCAN+U", "program": "dft", "energy_above_hull_meV_per_atom": 32, "magnetic_order": "antiferromagnetic", "kind_of_order_is_decided_in_this_method": false}, "notes_on_the_results": {"notes": ["No hyperfine field is given, since in our tests at Eu and Gd its contact part was 3 to 8 times the whole measured field.", "The remaining notes are on the crystal's structure and ground state.", "The magnetic order is undecided, since the lowest states are too close to rank with confidence.", "The gap depends on the order: in r²SCAN+U and on the same k-points, another state, with a net moment of 16.0 μB per formula unit, has a gap that is 0.31 eV narrower.", "The electrons with a U may settle in several states, and this is the lowest that a search found in this cell."]}, "run_times": {"this_property": ["r²SCAN single point, 2 runs (20 atoms, spin-polarised): 62 s (60 k-points) and 2.0 min (196 k-points) on 16 vCPUs (Intel Xeon).", "r²SCAN single point with electric field gradients (20 atoms, 196 k-points, spin-polarised): 46 s on 16 vCPUs (AMD EPYC).", "Together these used 61 vCPU-minutes."]}}